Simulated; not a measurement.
{"material": "amorphous SiO₂/largely crystalline HfO₂ with an oxide layer of 50% Hg and 50% Sc", "family": "dipole layers between amorphous silica and largely crystalline hafnia", "design": {"dopant": "Sc", "codopant": "Hg", "share": 50}, "added_cations_1e14_per_cm2": {"Hg": 3.63, "Sc": 3.63}, "method": "Learned potentials made this structure. NEP89 quenched the two films, and PET-MAD relaxed them, and then, with every mass set to 25 u, melted the middle of the stack at 5000 K, held it at 3200 K for 4.5 ps, cooled it to 1400 K in 9 ps and then to 100 K, and relaxed it. r²SCAN at 500 eV (PAW, Γ point, dipole correction) then relaxed it for up to 12 steps, towards 0.12 eV/Å. Atoms tagged 0 stayed where the potentials put them, and those tagged 2 moved as one body. The undoped stacks' and crystalline oxides' values were calculated beforehand in the DFT code, with the same PAW files. A threshold shift is the vacuum step of a blank, which is the same stack with a layer of HfO₂, less this stack's.", "check_against_measurements": "This method missed its check: for six elements, differences between mean shifts were 0.32 V off, where 0.25 was allowed and predicting no change gives 0.44. That supports a large change's direction, and not its size. The other quantities are unchecked. No measured shift was compared for Hg. Measured with Sc alone, in other stacks: −0.05 V for a whole film of its oxide, with fixed charge taken out (Adachi et al., ECS Transactions 11(4), 157, 2007).", "limits": "There is no silicon channel, gate metal or fixed charge, and the layer was put at the interface by hand. The potentials have no explicit long-range electrostatics. PET-MAD's energies favour large dipoles more than r²SCAN's do, so it probably exaggerates differences between layers. The slab's free faces can set its gap. The melt's height is fixed by an assumed volume for each oxide, which the added thickness mostly repeats.", "note": "This is one small glass. Its step scatters from glass to glass by 0.6 to 1.2 V, depending on the layer, so only the mean of many is a prediction. A state's shares are as the DFT code divides it among the atoms, and another division would give other shares.", "zero_of_the_shifts": "The blank only adds HfO₂ to HfO₂, which should shift nothing, yet its vacuum step lies 0.26 ± 0.05 V from that of the stack with no layer, for an unknown cause. So the zero of these shifts is unsure by about that much, and those from the blank were mostly more negative than the measured ones.", "r2SCAN": {"vacuum_step_hafnia_less_silica_eV": -0.35, "slab_gap_eV": 1.45, "highest_filled_state_shares": {"O": 0.95, "Si": 0.0, "Hf": 0.04, "Sc": 0.01, "Hg": 0.01}, "lowest_empty_state_shares": {"O": 0.51, "Si": 0.01, "Hf": 0.02, "Sc": 0.01, "Hg": 0.45}, "threshold_shift_V": -0.879, "largest_force_left_eV_per_angstrom": 0.759, "dopants": {"Hg": {"effective_coordination_number": 2.3, "oxygen_bond_angstrom": 2.07, "share_of_its_oxygens_on_Si": 0.56, "share_of_its_oxygens_on_Hf": 0.44}, "Sc": {"effective_coordination_number": 4.69, "oxygen_bond_angstrom": 2.032, "share_of_its_oxygens_on_Si": 0.29, "share_of_its_oxygens_on_Hf": 0.71}}, "Si_O_Si_bridges": 44, "oxygens_on_one_Si": 8, "O_O_bonds": 0}, "structure_from_the_learned_potentials": {"cell_angstrom": [10.5, 10.5, 29.0], "elements": "O Si O O Si Si O O O O O Si O Si O Si O O Si O O O O Si Si O Si O Si O Si O O O Si Si O O Si O O O Si O Si O Si Si Si O O O Si Si O O O Si O O O O O O O Si O O O O O O O O O Hf Hf O O O O O O O O Hf O O O O O O O Hf O O O O O O Hf Hf O O O O Hf O Hf Hf O O O Hf Hf O O O O Hf O O O Hf O Hf O O O Hf Hf Hf O Hf O Hf O Hf Hf Hf Hf O O Hf O O O O O O Sc Hg Hg O Sc Hg O Hg O Sc Sc O", "tags": "100000110010011000101101101111001010101110010001001100001110001000001010212211122222122112221212211112211111122111121221112122222222221111221111111111111111111111", "positions_angstrom": [[8.333, 9.38, 9.715], [5.124, 1.172, 6.334], [5.323, 3.706, 8.672], [8.865, 1.651, 6.037], [7.66, 2.62, 6.556], [10.136, 1.412, 7.007], [0.837, 3.246, 10.255], [4.302, 0.419, 10.353], [8.237, 4.099, 6.303], [4.528, 6.225, 8.678], [10.286, 9.288, 11.643], [8.641, 9.618, 8.164], [7.549, 8.554, 5.312], [5.616, 0.634, 11.262], [2.699, 2.286, 11.805], [0.167, 6.698, 8.698], [8.772, 8.165, 7.462], [3.753, 8.69, 9.139], [3.117, 10.166, 9.545], [9.89, 0.076, 7.885], [9.669, 1.152, 10.305], [5.54, 1.197, 12.758], [0.75, 8.021, 7.902], [9.836, 7.745, 11.591], [2.027, 0.747, 12.086], [2.434, 0.303, 8.198], [7.26, 8.61, 10.666], [8.192, 7.724, 11.66], [2.144, 3.678, 11.062], [3.26, 4.251, 10.039], [5.025, 7.752, 8.722], [9.002, 6.321, 5.494], [6.365, 1.769, 10.356], [10.246, 2.674, 8.036], [9.778, 0.343, 11.738], [6.013, 2.256, 8.869], [3.4, 9.993, 17.845], [3.163, 4.462, 7.275], [9.947, 2.643, 9.715], [1.814, 4.797, 12.181], [6.342, 9.694, 11.401], [3.552, 1.296, 5.954], [1.809, 5.321, 6.972], [0.488, 1.141, 12.487], [9.44, 5.14, 6.522], [1.423, 5.681, 8.525], [2.34, 0.419, 6.588], [1.175, 5.81, 13.295], [8.935, 7.883, 5.853], [7.305, 10.165, 7.439], [1.965, 10.379, 10.67], [8.337, 4.861, 15.793], [4.047, 4.688, 8.667], [1.264, 8.144, 6.353], [5.156, 1.198, 7.972], [0.493, 4.634, 6.252], [6.247, 7.74, 9.774], [8.282, 4.057, 11.893], [9.563, 4.559, 12.742], [9.471, 5.82, 7.999], [0.996, 1.225, 6.182], [10.416, 8.448, 5.449], [0.074, 6.938, 12.774], [2.024, 6.709, 6.106], [6.22, 2.295, 5.844], [6.49, 9.203, 6.391], [7.465, 2.416, 8.16], [5.609, 8.139, 7.247], [10.298, 7.059, 10.196], [2.268, 9.375, 6.065], [8.757, 3.55, 10.406], [5.518, 10.246, 5.656], [4.58, 5.042, 23.638], [3.29, 8.567, 19.865], [7.064, 10.29, 21.87], [8.539, 3.291, 23.257], [4.572, 6.97, 19.512], [0.813, 10.431, 18.127], [5.961, 8.84, 16.71], [1.814, 3.287, 21.871], [4.582, 8.539, 23.634], [7.061, 3.292, 21.874], [9.787, 3.299, 21.67], [4.582, 1.54, 23.635], [5.832, 8.573, 19.872], [5.949, 5.042, 22.165], [4.54, 10.293, 21.678], [7.828, 3.036, 13.171], [3.118, 1.392, 16.229], [1.814, 6.787, 21.874], [2.14, 1.535, 23.685], [9.834, 1.543, 23.623], [8.624, 8.587, 19.755], [0.701, 5.038, 22.156], [6.19, 1.061, 15.542], [7.394, 8.542, 23.686], [2.139, 5.035, 23.686], [0.465, 1.542, 20.099], [2.667, 10.412, 13.26], [5.824, 1.504, 20.158], [9.28, 3.702, 14.63], [0.704, 8.537, 22.154], [4.536, 6.793, 21.679], [0.682, 3.028, 17.824], [8.362, 10.176, 17.734], [0.43, 5.075, 20.113], [4.646, 10.455, 16.24], [6.438, 3.328, 17.882], [1.898, 8.575, 18.251], [0.704, 1.537, 22.153], [7.395, 1.54, 23.684], [3.335, 1.541, 19.557], [3.481, 3.548, 18.065], [9.702, 10.376, 19.386], [4.895, 3.15, 19.427], [2.14, 8.539, 23.685], [0.73, 6.832, 18.142], [7.063, 6.79, 21.875], [1.817, 10.288, 21.868], [9.731, 6.797, 19.483], [4.079, 8.849, 15.107], [5.692, 0.546, 17.965], [9.833, 5.043, 23.63], [10.061, 3.309, 19.461], [9.834, 8.539, 23.626], [8.54, 6.789, 23.258], [4.534, 3.296, 21.68], [9.787, 6.792, 21.669], [7.392, 5.04, 23.688], [3.285, 3.286, 23.264], [8.541, 10.289, 23.255], [5.952, 1.54, 22.163], [9.79, 10.291, 21.669], [3.287, 10.287, 23.261], [0.561, 8.535, 19.945], [7.38, 5.211, 17.562], [8.615, 4.796, 19.068], [4.512, 10.353, 19.562], [3.286, 6.787, 23.264], [5.952, 8.541, 22.163], [7.436, 1.437, 17.34], [5.361, 5.044, 20.037], [8.524, 6.935, 17.767], [2.09, 1.603, 17.957], [2.327, 6.741, 13.909], [1.518, 8.511, 16.196], [3.443, 7.049, 17.81], [5.978, 6.595, 18.013], [8.685, 1.826, 18.936], [8.481, 0.348, 12.653], [4.792, 7.326, 16.316], [0.799, 5.933, 16.386], [4.01, 3.786, 16.07], [6.999, 5.044, 11.759], [7.296, 8.47, 18.214], [6.223, 5.44, 13.581], [0.635, 4.873, 14.615], [4.205, 2.761, 13.718], [5.593, 5.685, 15.454], [7.328, 1.254, 13.928], [2.257, 8.71, 14.446], [8.609, 2.026, 15.541]]}, "structure_after_r2SCAN": {"cell_angstrom": [10.5, 10.5, 29.0], "elements": "O Si O O Si Si O O O O O Si O Si O Si O O Si O O O O Si Si O Si O Si O Si O O O Si Si O O Si O O O Si O Si O Si Si Si O O O Si Si O O O Si O O O O O O O Si O O O O O O O O O Hf Hf O O O O O O O O Hf O O O O O O O Hf O O O O O O Hf Hf O O O O Hf O Hf Hf O O O Hf Hf O O O O Hf O O O Hf O Hf O O O Hf Hf Hf O Hf O Hf O Hf Hf Hf Hf O O Hf O O O O O O Sc Hg Hg O Sc Hg O Hg O Sc Sc O", "tags": "100000110010011000101101101111001010101110010001001100001110001000001010212211122222122112221212211112211111122111121221112122222222221111221111111111111111111111", "positions_angstrom": [[8.309, 9.411, 9.714], [5.124, 1.172, 6.334], [5.323, 3.706, 8.672], [8.865, 1.651, 6.037], [7.66, 2.62, 6.556], [10.136, 1.412, 7.007], [0.882, 3.23, 10.232], [4.292, 0.427, 10.38], [8.237, 4.099, 6.303], [4.528, 6.225, 8.678], [10.269, 9.366, 11.539], [8.641, 9.618, 8.164], [7.549, 8.554, 5.312], [5.618, 0.659, 11.277], [2.711, 2.379, 11.813], [0.167, 6.698, 8.698], [8.772, 8.165, 7.462], [3.753, 8.69, 9.139], [3.139, 10.172, 9.523], [9.89, 0.076, 7.885], [9.62, 1.225, 10.256], [5.555, 1.33, 12.739], [0.75, 8.021, 7.902], [9.865, 7.809, 11.572], [1.987, 0.84, 11.951], [2.434, 0.303, 8.198], [7.256, 8.644, 10.684], [8.214, 7.766, 11.675], [2.15, 3.749, 11.033], [3.288, 4.296, 10.047], [5.025, 7.752, 8.722], [9.002, 6.321, 5.494], [6.384, 1.752, 10.342], [10.246, 2.674, 8.036], [9.751, 0.403, 11.664], [6.013, 2.256, 8.869], [3.793, 10.491, 17.497], [3.163, 4.462, 7.275], [9.973, 2.69, 9.67], [1.784, 4.903, 12.093], [6.328, 9.714, 11.443], [3.552, 1.296, 5.954], [1.809, 5.321, 6.972], [0.475, 1.203, 12.397], [9.44, 5.14, 6.522], [1.423, 5.681, 8.525], [2.34, 0.419, 6.588], [1.321, 5.988, 13.214], [8.935, 7.883, 5.853], [7.305, 10.165, 7.439], [1.94, 10.43, 10.594], [8.284, 5.206, 15.646], [4.047, 4.688, 8.667], [1.264, 8.144, 6.353], [5.156, 1.198, 7.972], [0.493, 4.634, 6.252], [6.23, 7.775, 9.799], [8.234, 4.306, 11.616], [9.32, 5.107, 12.512], [9.471, 5.82, 7.999], [0.996, 1.225, 6.182], [10.416, 8.448, 5.449], [0.298, 7.188, 12.745], [2.024, 6.709, 6.106], [6.22, 2.295, 5.844], [6.49, 9.203, 6.391], [7.465, 2.416, 8.16], [5.609, 8.139, 7.247], [10.292, 7.067, 10.194], [2.268, 9.375, 6.065], [8.839, 3.696, 10.246], [5.518, 10.246, 5.656], [5.165, 5.436, 23.253], [3.777, 8.962, 19.49], [7.649, 10.685, 21.486], [9.124, 3.685, 22.873], [5.032, 7.371, 19.136], [1.248, 10.823, 17.754], [6.511, 9.091, 16.07], [2.399, 3.682, 21.487], [5.167, 8.934, 23.25], [7.646, 3.686, 21.49], [10.371, 3.694, 21.285], [5.167, 1.935, 23.25], [6.328, 8.888, 19.477], [6.534, 5.436, 21.78], [5.124, 10.687, 21.293], [7.862, 3.295, 12.907], [3.575, 1.896, 15.926], [2.399, 7.182, 21.489], [2.725, 1.93, 23.3], [10.419, 1.937, 23.239], [9.093, 9.013, 19.364], [1.286, 5.432, 21.772], [6.377, 1.592, 15.399], [7.979, 8.936, 23.301], [2.724, 5.43, 23.302], [1.111, 1.996, 19.647], [2.722, 10.556, 13.107], [6.358, 1.884, 19.733], [9.223, 4.154, 14.386], [1.289, 8.931, 21.77], [5.12, 7.187, 21.295], [1.081, 3.484, 17.451], [8.895, 10.564, 17.33], [0.988, 5.459, 19.718], [5.148, 10.616, 16.014], [6.806, 3.616, 17.618], [2.316, 8.962, 17.866], [1.289, 1.931, 21.769], [7.98, 1.934, 23.3], [3.846, 1.896, 19.306], [3.838, 3.847, 17.83], [10.172, 10.737, 19.03], [5.334, 3.504, 19.172], [2.725, 8.933, 23.301], [1.173, 7.202, 17.814], [7.648, 7.185, 21.491], [2.402, 10.683, 21.484], [10.187, 7.199, 19.177], [4.331, 9.135, 14.856], [6.306, 0.517, 17.7], [10.418, 5.438, 23.246], [10.521, 3.747, 19.154], [10.419, 8.934, 23.241], [9.125, 7.183, 22.874], [5.119, 3.69, 21.295], [10.372, 7.186, 21.285], [7.977, 5.435, 23.303], [3.87, 3.681, 22.879], [9.125, 10.684, 22.871], [6.536, 1.934, 21.779], [10.375, 10.686, 21.285], [3.871, 10.681, 22.876], [1.05, 8.94, 19.562], [7.696, 5.541, 17.572], [9.055, 5.189, 18.963], [4.974, 10.7, 19.243], [3.871, 7.181, 22.879], [6.537, 8.936, 21.778], [7.861, 1.797, 17.127], [6.02, 5.444, 19.565], [8.884, 7.245, 17.545], [2.422, 2.028, 17.846], [2.571, 6.768, 13.833], [1.766, 8.886, 15.901], [3.878, 7.517, 17.402], [6.312, 6.963, 17.518], [9.164, 2.187, 18.657], [8.46, 0.417, 12.573], [5.196, 7.589, 15.874], [1.017, 6.051, 16.234], [4.48, 4.326, 15.939], [6.852, 5.071, 11.213], [7.749, 8.927, 17.796], [5.978, 5.539, 12.918], [0.647, 5.045, 14.447], [3.775, 2.144, 13.942], [5.3, 5.87, 14.735], [7.464, 1.561, 13.768], [2.503, 8.81, 14.211], [8.825, 2.398, 15.272]]}, "run_times": ["melt and quench of 2 cells with the learned potential PET-MAD, 64 runs (162 atoms): 2,800 to 8,957 s each on 4 vCPUs (AMD EPYC, Intel Xeon).", "r²SCAN relaxation, 122 runs (162 atoms): 133 to 1,452 s each on 16 vCPUs (AMD EPYC, Intel Xeon).", "HSE06 single point, 2 runs (162 atoms): 422 to 810 s each on 16 vCPUs (AMD EPYC, Intel Xeon)."]}